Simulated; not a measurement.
{"formula": "Al2Ge2O7", "space_group": "P2_1/c", "property": "band gap", "method": {"name": "HSE06, without phonons or spin–orbit coupling, but for the values that name the coupling", "program": "dft"}, "structure": {"cell": {"a": 4.972, "b": 9.604, "c": 5.405, "beta": 104.47}, "sites": [["Al", "4e", 0.335, 0.1912, 0.6622], ["Ge", "4e", 0.1613, 0.6017, 0.3199], ["O", "2a", 0, 0, 0], ["O", "4e", 0.1016, 0.2194, 0.3303], ["O", "4e", 0.3067, 0.0092, 0.6436], ["O", "4e", 0.4306, 0.7113, 0.4969]], "relaxed_in": "r²SCAN", "starting_structure": "a calculated one from the Alexandria database"}, "values": {"band_gap_eV": 5.46, "gap_type": "direct", "valence_top_at": "Γ", "conduction_bottom_at": "Γ", "least_direct_gap_eV": 5.46, "band_gap_with_spin_orbit_eV": 5.46}, "ground_state": {"method": "r²SCAN", "program": "dft", "energy_above_hull_meV_per_atom": 73, "band_gap_eV": 4.28, "magnetic_order": "none"}, "notes_on_the_results": {"notes": ["Spin–orbit coupling doesn't change the gap in r²SCAN on this structure, and so is taken not to change HSE06's.", "The remaining notes are on the crystal's structure and ground state.", "Another structure of this formula, a measured one (COD 1001676) in space group C2/c, lies 45 meV per atom below the crystal."], "on_the_method": {"known_error": "In our tests on crystals other than halides to which it gave 4 to 6 eV, HSE06 missed 14 measured band gaps by 0.4 eV on average, nearly always too narrow, and 28 edges of absorption by as much, either way."}}, "run_times": {"this_property": ["HSE06 single point with band energies (22 atoms, 24 k-points, bands at 4 k-points): 15 s on 16 vCPUs (AMD EPYC).", "r²SCAN+SOC single point with band energies (22 atoms, 40 k-points, with a search for the band edges over many further k-points): 10 s on 16 vCPUs (AMD EPYC).", "Together these used 6.7 vCPU-minutes.", "Of these, the runs added for a study of the band edges with spin–orbit coupling (methods run: r²SCAN+SOC) used 2.7 vCPU-minutes.", "A calculation may also rest on runs that weren't added for it."]}}